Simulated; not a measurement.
{"formula": "SmTe2", "space_group": "P4/nmm", "property": "band gap", "method": {"name": "HSE06, without phonons or spin–orbit coupling", "program": "our DFT code", "known_error": "In our tests HSE06 closed several narrow gaps, of up to 0.3 eV, and an optical one of 0.75 eV. A zero can also be false where the real crystal has a lower symmetry."}, "notes": ["The calculation keeps the crystal's symmetry, so it could miss a gap that needs orbitals or charges to order, or atoms to pair.", "The remaining notes are on the crystal's structure and ground state.", "Sm is calculated as trivalent, with its 4f electrons held in the core, so their moment and levels are left out. Its PAW file is pslibrary's, regenerated with an added f projector that was set by agreement with VASP.", "The ground state's values with spin–orbit coupling are our DFT code's without it, plus the changes that VASP finds in r²SCAN, since our DFT code can't add it with our PAW files that hold 4f electrons in the core."], "values": {"band_gap_eV": 0.0}, "structure": {"origin_choice": 2, "cell": {"a": 4.466, "c": 8.971}, "sites": [["Sm", "2c", 0.25, 0.25, 0.2708], ["Te", "2a", 0.75, 0.25, 0], ["Te", "2c", 0.25, 0.25, 0.6299]], "relaxed_in": "r²SCAN+rVV10", "starting_structure": "a calculated one from the Materials Project"}, "ground_state": {"method": "r²SCAN+rVV10", "program": "our DFT code", "energy_above_hull_meV_per_atom": 16, "band_gap_eV": 0.0, "band_gap_with_spin_orbit_eV": 0.0, "magnetic_order_without_4f_moments": "none"}, "run_times": {"this_property": ["Our DFT code, HSE06 single point with band energies (6 atoms, 72 k-points, bands at 5 k-points): 68 s on 16 vCPUs (AMD EPYC)."]}}